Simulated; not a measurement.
{"formula": "Na2MnIr2S6", "space_group": "C2/m", "property": "Bader charges", "method": {"name": "r²SCAN, with Bader's analysis of the density", "program": "our DFT code", "known_error": "In our tests on over 100 crystals, our DFT code's and VASP's mean charges of an element differed by 0.01 e in the median, and by about 0.3 e at most, in perchlorates, where our DFT code's match a calculation with all the electrons."}, "notes": ["A Bader charge is not an oxidation state: in a salt it's usually smaller, and in an alloy it also counts how the atoms share the space.", "Our own script averages the atoms' charges, and gives any maximum of the density on a bond between two like atoms of a non-metal or metalloid to those atoms.", "The values leave out spin–orbit coupling.", "The remaining notes are on the crystal's structure and ground state.", "With spin–orbit coupling a gap in r²SCAN is usually too narrow, so it needn't be nearer the real one than the gap without.", "r²SCAN can choose the wrong magnetic order, or give one to a crystal that really has none."], "caution": "The crystal's structure or ground state is in some doubt; see the notes after the results.", "structure": {"cell": {"a": 6.137, "b": 10.663, "c": 6.793, "beta": 107.66}, "sites": [["Na", "4g", 0, 0.1658, 0], ["Mn", "2c", 0, 0, 0.5], ["Ir", "4h", 0, 0.3326, 0.5], ["S", "4i", 0.2687, 0, 0.3108], ["S", "8j", 0.2304, 0.1671, 0.6896]], "relaxed_in": "r²SCAN", "starting_structure": "a calculated one from the Alexandria database"}, "values": {"mean_charges_e": {"Na": 0.86, "Mn": 1.34, "Ir": 0.62, "S": -0.72}, "mean_basin_volumes_Å3": {"Na": 9.5, "Mn": 9.5, "Ir": 15.8, "S": 25.1}}, "ground_state": {"method": "r²SCAN", "program": "our DFT code", "energy_above_hull_meV_per_atom": 33, "magnetic_order": "antiferromagnetic"}, "notes_on_the_results": {"notes": ["The remaining notes are on the crystal's structure and ground state.", "Without a U, the gap in r²SCAN of a compound with moments on an open d shell can be several times too narrow."]}, "run_times": {"this_property": ["Our DFT code, r²SCAN single point with Bader charges (22 atoms, 96 k-points, spin-polarised): 61 s on 16 vCPUs (Intel Xeon)."]}}